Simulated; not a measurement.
{"subject": "A step of wet etching: the Si–Si bond of Si(OH)–Si at a corner of a ten-atom cage cut from silicon and capped with H, as on a (111) face, attacked in water by F⁻ with NH₄⁺, with 3 further water molecules", "context": "The cluster is a free molecule that stands for one site of silicon, with no lattice to hold it. The etchant is met in ammonium fluoride. Clusters and etchants are crossed systematically, so this needn't be a workable etch, and one step's rate isn't a film's etch rate.", "cluster_smiles": "O[Si:1]12[SiH2][SiH]3[SiH2][SiH]([SiH2][SiH]([SiH2]3)[SiH2:2]1)[SiH2]2", "etchant_smiles": "[F-:3].[NH4+]", "numbered_atoms": "1 is the centre, 2 leaves it, and 3 or an atom like it attacks. Protons on N, O, S and halogens are free to move, so the names are of the starting forms.", "total_charge": 0, "method": {"search": "A learned potential (OrbMol-v2), with a correction for the solvent that we fitted to DFT, searched at random for the complexes, intermediates and saddles, with protons passing directly or by way of the other molecules. It kept only paths on which the named etchant breaks the named bond, though a water may bind the centre too, and which leave the cluster's other bonds whole. So an attack by another of the molecules, on another bond or on a capping group may be faster. Most of that search ran on a quicker network that we taught to copy the potential, which then refined the lowest. All structures are closed shells, so no path by way of radicals, or of the solid's own electrons and holes, was searched.", "structures_and_vibrations": "B3LYP-D4 in PySCF, in a C-PCM continuum of water with SMD's radii (but at least 2 Å for metals), then converged the lowest candidates, followed each saddle downhill to both its ends by relaxations in short steps, and gave the vibrations, by differences of its forces. Its basis is def2-SVP on H to F, and def2-TZVP on heavier atoms without the main groups' f functions, with diffuse functions on N, chalcogens and halogens. Every structure, vibration and energy here is from DFT or beyond. ", "energies": "Final energies are single points by PySCF, in the def2-TZVPD basis with density fitting, in SMD's continuum of water at 25 °C, with SMD18's radii for Br and I and at least 2 Å for each metal. Elements past Kr have def2's scalar-relativistic core potentials, and there is no other relativity, no spin–orbit coupling and no counterpoise correction. The second continuum is C-PCM, with 1.2 times the van der Waals radii (1.32 Å for H, and at least 2.4 Å for metals) and no surface tensions. The values in a vacuum are on the same structures. There most ions with two or more negative charges don't bind their last electrons, which only the basis holds in. CCSD(T) is a composite estimate of its basis limit in a vacuum, with ωB97M-V's solvation energy added: Hartree–Fock in quadruple zeta, MP2's correlation extrapolated from triple and quadruple zeta (both by PySCF), and Psi4's DLPNO-CCSD(T) less its local MP2 in triple zeta, with its normal cut-offs, but for a tight one on pairs and looser ones on triples. The bases are jun-cc-pV(n+d)Z for H, B to F and Al to Cl, cc-pwCVnZ for the d block, and aug-cc-pwCVnZ less its highest diffuse shell for the heavier p block, with core potentials from Cu on. The d block's outer cores and the heavier p block's d shells are correlated, and other cores are frozen. On 14 small reactions of ours, the local approximation was 0.014 eV (0.6% of their mean size) from canonical CCSD(T) on average, and at most 0.04 eV (3%), and bound every complex a little too weakly. ωB97M-V was repeated in def2-QZVPPD, as a check of the basis. Psi4 repeated ωB97M-V as a second code, with PCMSolver's IEF-PCM on the same spheres, in the median of five tilings. It began from PySCF's orbitals in a small basis, and took from PySCF SMD's surface tensions and any core potentials' integrals.", "charges_and_bond_orders": "Charges, Wiberg's bond orders (both in intrinsic atomic orbitals) and frontier levels are ωB97M-V's in SMD. Atoms are numbered by their lines in that point's own structure, and angles are in degrees.", "free_energies": "A free energy adds to each method's energy the zero-point and thermal terms of a rigid rotor and harmonic oscillator, with Grimme's free-rotor entropy for soft modes, at 1 mol/L. Each state is the lowest arrangement that was found for it, with no symmetry number or entropy of conformers, so values are for one bond. Changes of conformer and of hydrogen bonds, the moves of protons away from an intermediate's centre or within the reactants' and products' complexes, and a metal's uptake of water are all taken to be fast.", "barriers_and_rates": "The barrier is the largest rise in free energy along the path, from the separate reactants, their complex, or any intermediate that is reached before that rise's top. B3LYP-D4, with estimated thermal terms, judges which minima off the path are so reached. But where such a minimum seemed deep enough to raise the barrier, and its way in lay within about 30 kJ/mol of that top, ωB97M-V at 25 °C settles it for all methods. Every method's barrier is along the path that is lowest by ωB97M-V, which needn't be its own lowest. Rates are Eyring's, with no tunnelling or recrossing. The continuum is that of pure water at 25 °C at every temperature, which is a rough stand-in for a hot or concentrated bath, and its own entropy is counted in the energy. Bringing molecules together costs a gas's entropy here, so a barrier from the separate reactants probably grows too fast with temperature, by roughly 15 kJ/mol in 100 K, and these rates give no reliable activation energy."}, "known_errors": "These calculations missed their check against measurements, in every method. On 31 measured rates of molecules in water, ωB97M-V's barriers are 13 kJ/mol (17%) off on average, which is over a hundredfold in rate. It orders 49 of 53 clearly different pairs of molecules' rates rightly, but its differences are about as far off as the measured ones are large. Against 19 etch rates of Si, Ge and their compounds, each taken as one site's barrier, it's 27 kJ/mol (30%) off, and orders only 16 of 21 clear pairs rightly, so it doesn't predict selectivities. Its 22 activation energies are 30 kJ/mol (51%) too low on average. No molecule tested an oxidation, fluoride's attack on Si, or any bond of Si or Ge but Si–O, and nothing tested HfO₂, ZrO₂, a low-k film or any III–V compound but AlN. For Si–Si and Si–H bonds, ωB97M-V's barriers are 4 kJ/mol (5%) off on average against five etch rates of silicon, in baths with no oxidant. In our own tests, three new searches in place of the one, with an earlier and less thorough way of following them up, moved 102 barriers by 4 kJ/mol (6%) on average, 13 of them by over 10, and by at most 26. Converging and vibrating the structures again in a triple-zeta basis on every atom moved 21 smaller cases' barriers by 1.2 kJ/mol (1.4%) on average, and by at most 4. The forces leave out the grid's response. Adding it, on a finer grid, moved 34 structures' free energies by 0.3 kJ/mol on average (0.4% of a typical barrier), and by at most 3.", "separate_reactants": {"about": "The zero of every level is the cluster alone at 1 mol/L, and the etchant together with its waters at 1 mol/L, each in the continuum. That leaves out the coming together of F⁻ and NH₄⁺ from a dilute bath, whose free energy is −6 kJ/mol by ωB97M-V at 1 mol/L, from three waters round each. The etchant's waters are arranged as in a further search, for forms with fewer hydrogen bonds, whose softer vibrations lower the free energy. ", "cluster": {"centre": "Si2", "centre's_charge": 0.55, "centre's_neighbours": [{"atoms": "Si2–Si10", "group": "SiH₂(Si), which leaves", "length_ang": 2.346, "bond_order": 0.97, "charge": 0.21}, {"atoms": "Si2–O1", "group": "OH", "length_ang": 1.681, "bond_order": 0.74, "charge": -0.9, "hydrogen_bonds_accepted": 0, "angle_from_the_leaving_atom": 106}, {"atoms": "Si2–Si3", "group": "SiH₂(Si)", "length_ang": 2.354, "bond_order": 0.95, "charge": 0.19, "angle_from_the_leaving_atom": 109}, {"atoms": "Si2–Si11", "group": "SiH₂(Si)", "length_ang": 2.354, "bond_order": 0.95, "charge": 0.19, "angle_from_the_leaving_atom": 109}], "highest_filled_eV": -9.051, "lowest_empty_eV": 0.163}, "etchant_with_its_waters": {"molecules": "F⁻ + NH₄⁺ + 3 H₂O", "highest_filled_eV": -11.274, "imaginary_modes_counted_as_real_per_cm": ["50i", "33i", "23i", "15i"]}}, "mechanism": "associative: the centre takes a new group, and the bond breaks afterwards", "lowest_path_found": [{"point": "the reactants' complex", "molecules": "Si₁₀H₁₆O + F⁻ + NH₄⁺ + 3 H₂O", "free_energy_at_25_C_kJ_per_mol": {"ωB97M-V": 28.5, "PBE0-D3(BJ)": 20.4, "r²SCAN-D4": 22.9, "LC-ωPBE-D3(BJ)": 30.0, "ωB97M-V in C-PCM": 24.5}, "energy_without_thermal_terms_by_ωB97M-V_kJ_per_mol": -52.0, "centre": "Si2", "centre's_charge": 0.55, "centre's_neighbours": [{"atoms": "Si2–Si10", "group": "SiH₂(Si), which leaves", "length_ang": 2.349, "bond_order": 0.96, "charge": 0.21}, {"atoms": "Si2–O1", "group": "OH", "length_ang": 1.667, "bond_order": 0.76, "charge": -0.9, "hydrogen_bonds_accepted": 1, "angle_from_the_leaving_atom": 107}, {"atoms": "Si2–Si3", "group": "SiH₂(Si)", "length_ang": 2.353, "bond_order": 0.95, "charge": 0.2, "angle_from_the_leaving_atom": 109}, {"atoms": "Si2–Si11", "group": "SiH₂(Si)", "length_ang": 2.357, "bond_order": 0.94, "charge": 0.17, "angle_from_the_leaving_atom": 108}]}, {"point": "saddle 1", "what": "Between the two ends of its descents, Si2–F12 forms.", "unstable_mode_per_cm": "123i", "that_mode_mostly_changes": ["Si2–F12"], "free_energy_at_25_C_kJ_per_mol": {"ωB97M-V": 60.7, "PBE0-D3(BJ)": 65.0, "r²SCAN-D4": 60.6, "LC-ωPBE-D3(BJ)": 74.0, "ωB97M-V in C-PCM": 55.2}, "energy_without_thermal_terms_by_ωB97M-V_kJ_per_mol": -24.6, "centre": "Si2", "centre's_charge": 0.68, "centre's_neighbours": [{"atoms": "Si2–Si10", "group": "SiH₂(Si), which leaves", "length_ang": 2.424, "bond_order": 0.84, "charge": 0.1}, {"atoms": "Si2–O1", "group": "OH", "length_ang": 1.692, "bond_order": 0.71, "charge": -0.87, "hydrogen_bonds_accepted": 1, "angle_from_the_leaving_atom": 92}, {"atoms": "Si2–Si3", "group": "SiH₂(Si)", "length_ang": 2.351, "bond_order": 0.93, "charge": 0.18, "angle_from_the_leaving_atom": 97}, {"atoms": "Si2–Si11", "group": "SiH₂(Si)", "length_ang": 2.347, "bond_order": 0.94, "charge": 0.21, "angle_from_the_leaving_atom": 98}, {"atoms": "Si2–F12", "group": "F", "length_ang": 2.163, "bond_order": 0.19, "charge": -0.68, "hydrogen_bonds_accepted": 2, "angle_from_the_leaving_atom": 176}]}, {"point": "intermediate 1", "what": "an adduct", "molecules": "Si₁₀H₁₆OF⁻ + NH₄⁺ + 3 H₂O", "free_energy_at_25_C_kJ_per_mol": {"ωB97M-V": 45.7, "PBE0-D3(BJ)": 50.5, "r²SCAN-D4": 47.1, "LC-ωPBE-D3(BJ)": 61.9, "ωB97M-V in C-PCM": 36.8}, "energy_without_thermal_terms_by_ωB97M-V_kJ_per_mol": -35.6, "centre": "Si2", "centre's_charge": 0.82, "centre's_neighbours": [{"atoms": "Si2–Si10", "group": "SiH₂(Si), which leaves", "length_ang": 2.503, "bond_order": 0.74, "charge": 0.02}, {"atoms": "Si2–O1", "group": "OH", "length_ang": 1.704, "bond_order": 0.68, "charge": -0.88, "hydrogen_bonds_accepted": 1, "angle_from_the_leaving_atom": 86}, {"atoms": "Si2–Si3", "group": "SiH₂(Si)", "length_ang": 2.361, "bond_order": 0.91, "charge": 0.14, "angle_from_the_leaving_atom": 93}, {"atoms": "Si2–Si11", "group": "SiH₂(Si)", "length_ang": 2.357, "bond_order": 0.92, "charge": 0.17, "angle_from_the_leaving_atom": 92}, {"atoms": "Si2–F12", "group": "F", "length_ang": 1.832, "bond_order": 0.35, "charge": -0.65, "hydrogen_bonds_accepted": 1, "angle_from_the_leaving_atom": 175}]}, {"point": "held point 1", "what": "No lower saddle was found for this part, in which Si2–Si10 breaks. In its place this is the structure relaxed with Si2–Si10 held apart, from which DFT falls to the bonded side when it's let go.", "force_left_on_that_bond_eV_per_ang": 0.09, "free_energy_at_25_C_kJ_per_mol": {"ωB97M-V": 68.4, "PBE0-D3(BJ)": 76.2, "r²SCAN-D4": 75.2, "LC-ωPBE-D3(BJ)": 96.1, "ωB97M-V in C-PCM": 59.9}, "energy_without_thermal_terms_by_ωB97M-V_kJ_per_mol": -7.3, "centre": "Si2", "centre's_charge": 1.12, "centre's_neighbours": [{"atoms": "Si2–Si10", "group": "SiH₂(Si), which leaves", "length_ang": 3.817, "bond_order": 0.07, "charge": -0.35}, {"atoms": "Si2–O1", "group": "OH", "length_ang": 1.659, "bond_order": 0.76, "charge": -0.89, "hydrogen_bonds_accepted": 1, "angle_from_the_leaving_atom": 89}, {"atoms": "Si2–Si3", "group": "SiH₂(Si)", "length_ang": 2.357, "bond_order": 0.93, "charge": 0.15, "angle_from_the_leaving_atom": 72}, {"atoms": "Si2–Si11", "group": "SiH₂(Si)", "length_ang": 2.359, "bond_order": 0.93, "charge": 0.16, "angle_from_the_leaving_atom": 74}, {"atoms": "Si2–F12", "group": "F", "length_ang": 1.653, "bond_order": 0.57, "charge": -0.6, "hydrogen_bonds_accepted": 0, "angle_from_the_leaving_atom": 169}]}, {"point": "intermediate 2", "what": "an intermediate with the bond broken and a new group on the centre", "molecules": "Si₁₀H₁₆OF⁻ + NH₄⁺ + 3 H₂O", "free_energy_at_25_C_kJ_per_mol": {"ωB97M-V": 56.3, "PBE0-D3(BJ)": 58.6, "r²SCAN-D4": 61.6, "LC-ωPBE-D3(BJ)": 77.8, "ωB97M-V in C-PCM": 49.4}, "energy_without_thermal_terms_by_ωB97M-V_kJ_per_mol": -22.3, "centre": "Si2", "centre's_charge": 1.0, "centre's_neighbours": [{"atoms": "Si2–Si10", "group": "SiH₂(Si), which leaves", "length_ang": 2.945, "bond_order": 0.35, "charge": -0.19}, {"atoms": "Si2–O1", "group": "OH", "length_ang": 1.676, "bond_order": 0.73, "charge": -0.89, "hydrogen_bonds_accepted": 1, "angle_from_the_leaving_atom": 86}, {"atoms": "Si2–Si3", "group": "SiH₂(Si)", "length_ang": 2.336, "bond_order": 0.95, "charge": 0.17, "angle_from_the_leaving_atom": 80}, {"atoms": "Si2–Si11", "group": "SiH₂(Si)", "length_ang": 2.338, "bond_order": 0.94, "charge": 0.17, "angle_from_the_leaving_atom": 80}, {"atoms": "Si2–F12", "group": "F", "length_ang": 1.705, "bond_order": 0.48, "charge": -0.64, "hydrogen_bonds_accepted": 0, "angle_from_the_leaving_atom": 177}]}, {"point": "saddle 2", "what": "Between the two ends of its descents, H17 moves from O1 to Si10.", "unstable_mode_per_cm": "714i", "that_mode_mostly_changes": ["O1–H17", "Si10–H17"], "free_energy_at_25_C_kJ_per_mol": {"ωB97M-V": 80.1, "PBE0-D3(BJ)": 78.8, "r²SCAN-D4": 70.9, "LC-ωPBE-D3(BJ)": 102.3, "ωB97M-V in C-PCM": 72.4}, "energy_without_thermal_terms_by_ωB97M-V_kJ_per_mol": 14.8, "centre": "Si2", "centre's_charge": 1.14, "centre's_neighbours": [{"atoms": "Si2–Si10", "group": "SiH₂(Si), which leaves", "length_ang": 4.102, "bond_order": 0, "charge": -0.13}, {"atoms": "Si2–O1", "group": "OH", "length_ang": 1.634, "bond_order": 0.81, "charge": -0.92, "hydrogen_bonds_accepted": 2, "angle_from_the_leaving_atom": 41}, {"atoms": "Si2–Si3", "group": "SiH₂(Si)", "length_ang": 2.351, "bond_order": 0.92, "charge": 0.15, "angle_from_the_leaving_atom": 112}, {"atoms": "Si2–Si11", "group": "SiH₂(Si)", "length_ang": 2.372, "bond_order": 0.92, "charge": 0.14, "angle_from_the_leaving_atom": 76}, {"atoms": "Si2–F12", "group": "F", "length_ang": 1.647, "bond_order": 0.6, "charge": -0.59, "hydrogen_bonds_accepted": 0, "angle_from_the_leaving_atom": 135}], "other_changing_bonds": [{"atoms": "O1–H17", "length_ang": 1.169, "bond_order": 0.45}, {"atoms": "Si10–H17", "length_ang": 1.896, "bond_order": 0.46}]}, {"point": "the products' complex", "molecules": "Si₁₀H₁₆OF⁻ + NH₄⁺ + 3 H₂O", "free_energy_at_25_C_kJ_per_mol": {"ωB97M-V": -35.3, "PBE0-D3(BJ)": -17.8, "r²SCAN-D4": -31.0, "LC-ωPBE-D3(BJ)": -17.9, "ωB97M-V in C-PCM": -39.6}, "energy_without_thermal_terms_by_ωB97M-V_kJ_per_mol": -99.9, "centre": "Si2", "centre's_charge": 1.15, "centre's_neighbours": [{"atoms": "Si2–Si10", "group": "SiH₃(Si), which leaves", "length_ang": 4.241, "bond_order": 0, "charge": 0.41}, {"atoms": "Si2–O1", "group": "O", "length_ang": 1.598, "bond_order": 0.95, "charge": -1.02, "hydrogen_bonds_accepted": 3}, {"atoms": "Si2–Si3", "group": "SiH₂(Si)", "length_ang": 2.378, "bond_order": 0.89, "charge": 0.12}, {"atoms": "Si2–Si11", "group": "SiH₂(Si)", "length_ang": 2.377, "bond_order": 0.89, "charge": 0.12}, {"atoms": "Si2–F12", "group": "F", "length_ang": 1.659, "bond_order": 0.57, "charge": -0.6, "hydrogen_bonds_accepted": 0}]}], "barrier": {"at_25_C_kJ_per_mol": {"ωB97M-V": 80.1, "PBE0-D3(BJ)": 78.8, "r²SCAN-D4": 75.2, "LC-ωPBE-D3(BJ)": 102.3, "ωB97M-V in C-PCM": 72.4}, "range_over_the_methods_kJ_per_mol": 29.9, "that_range_as_percent_of_ωB97M-V's_barrier": 37, "by_ωB97M-V_it_runs": "from the separate reactants to saddle 2", "its_parts_by_ωB97M-V_kJ_per_mol": {"energy_in_a_vacuum": -73.8, "the_continuum": 88.6, "zero_point_energy": -0.6, "thermal_enthalpy": -5.0, "minus_T_times_entropy": 71.0}, "the_same_rise_by_the_structures'_B3LYP-D4_kJ_per_mol": 88.5, "the_same_rise_in_repeats_kJ_per_mol": {"ωB97M-V/def2-QZVPPD": 80.4, "ωB97M-V by Psi4": 80.1}}, "rates": [{"celsius": 25, "barrier_by_ωB97M-V_kJ_per_mol": 80.1, "log10_of_the_rate_per_second_with_1_mol_per_L_of_etchant_with_its_parts_together": {"ωB97M-V": -1.2, "PBE0-D3(BJ)": -1.0, "r²SCAN-D4": -0.4, "LC-ωPBE-D3(BJ)": -5.1, "ωB97M-V in C-PCM": 0.1}}, {"celsius": 80, "barrier_by_ωB97M-V_kJ_per_mol": 92.7, "log10_of_the_rate_per_second_with_1_mol_per_L_of_etchant_with_its_parts_together": {"ωB97M-V": -0.8, "PBE0-D3(BJ)": -0.6, "r²SCAN-D4": -0.1, "LC-ωPBE-D3(BJ)": -4.1, "ωB97M-V in C-PCM": 0.3}}], "net_reaction": {"about": "That bond's reaction with the neutral reagent, between separate molecules in the continuum with no explicit water, each at 1 mol/L but for water, which is pure. Against eight measured equilibria, ωB97M-V's net reactions are 28 kJ/mol (109%) too favourable for the four in which HF replaces a borate's OH, and 6 (47%) off on average for the rest. Against the NBS tables (Wagman et al., J. Phys. Chem. Ref. Data 11, Suppl. 2, 1982), ωB97M-V in SMD hydrates a lone HF 14 kJ/mol (43%) too weakly, and a water 4 kJ/mol (16%) too strongly, which by itself makes the side with HF too high.", "smiles": "F + O[Si]12[SiH2][SiH]3[SiH2][SiH]([SiH2][SiH]([SiH2]3)[SiH2]1)[SiH2]2 >> O[Si]1(F)[SiH2][SiH]2[SiH2][SiH]([SiH3])[SiH2][SiH]([SiH2]2)[SiH2]1", "free_energy_at_25_C_kJ_per_mol": {"ωB97M-V": -91.9, "PBE0-D3(BJ)": -67.5, "r²SCAN-D4": -83.9, "LC-ωPBE-D3(BJ)": -76.0, "CCSD(T)": -79.9, "ωB97M-V in C-PCM": -90.2}, "energy_without_thermal_terms_by_ωB97M-V_kJ_per_mol": -122.4}, "starts_in_the_search": 9763, "series": ["A bond at a corner of a ten-atom cage cut from silicon and capped with H, as on a (111) face, in which what changes is the centre's groups", "Si–Si bonds of a centre with OH in cages cut from silicon, in which what changes is the site", "M(OH)–M′ in a ten-atom cage, as on a (111) face, in which what changes is the elements", "Si(OH)–Si at a corner of a ten-atom cage cut from silicon and capped with H, as on a (111) face with each etchant"], "structures_ang": {"the separate cluster": ["O -0.204 -1.137 -3.693", "Si -0.153 -0.662 -2.081", "Si -1.852 0.890 -1.586", "Si -1.662 1.619 0.638", "Si -1.861 -0.221 2.080", "Si -0.174 -1.782 1.607", "Si 1.921 -0.771 1.915", "Si 2.133 1.068 0.473", "Si 0.438 2.621 0.945", "Si 1.940 0.347 -1.755", "Si -0.368 -2.497 -0.622", "H -1.012 -1.572 -4.009", "H -1.753 2.056 -2.509", "H -3.186 0.258 -1.796", "H -2.740 2.609 0.932", "H -3.199 -0.854 1.909", "H -1.745 0.231 3.494", "H -0.305 -2.957 2.518", "H 2.060 -0.318 3.327", "H 3.004 -1.756 1.640", "H 3.468 1.706 0.664", "H 0.571 3.803 0.047", "H 0.571 3.095 2.350", "H 3.023 -0.627 -2.067", "H 2.088 1.509 -2.676", "H 0.688 -3.506 -0.920", "H -1.691 -3.151 -0.827"], "the reactants' complex": ["O -1.245 0.544 1.995", "Si -0.531 -0.453 0.866", "Si -2.067 -1.239 -0.734", "Si -1.008 -2.728 -2.211", "Si 0.739 -1.616 -3.315", "Si 2.300 -0.835 -1.746", "Si 3.169 -2.659 -0.554", "Si 1.430 -3.770 0.563", "Si -0.131 -4.543 -1.010", "Si 0.375 -2.278 2.036", "Si 1.225 0.638 -0.266", "F -2.769 2.371 1.220", "N -0.950 4.173 1.992", "O -0.072 4.621 -0.707", "O 0.500 2.146 3.442", "O -2.188 2.962 -1.250", "H -1.884 1.268 1.669", "H -3.207 -1.922 -0.060", "H -2.623 -0.094 -1.511", "H -1.999 -3.220 -3.212", "H 1.403 -2.546 -4.271", "H 0.193 -0.472 -4.097", "H 3.405 -0.121 -2.451", "H 4.180 -2.185 0.432", "H 3.850 -3.597 -1.490", "H 1.982 -4.923 1.334", "H -1.230 -5.271 -0.316", "H 0.527 -5.496 -1.947", "H -0.706 -2.986 2.779", "H 1.361 -1.784 3.039", "H 2.211 1.157 0.727", "H 0.708 1.804 -1.033", "H -0.289 3.612 2.567", "H -0.498 4.456 1.098", "H -1.767 3.553 1.753", "H -1.255 5.001 2.512", "H -0.788 3.998 -0.995", "H 0.753 4.149 -0.895", "H -0.088 1.498 2.986", "H 1.386 1.962 3.093", "H -2.441 2.684 -0.326", "H -1.964 2.138 -1.707"], "saddle 1": ["O 1.145 2.005 0.477", "Si 0.090 0.814 -0.098", "Si 0.252 -1.356 0.792", "Si -1.691 -2.616 0.374", "Si -2.289 -2.446 -1.888", "Si -2.845 -0.230 -2.418", "Si -4.551 0.520 -0.993", "Si -3.753 0.453 1.210", "Si -3.431 -1.811 1.722", "Si -1.697 1.591 1.345", "Si -0.977 1.177 -2.157", "F 1.768 0.224 -1.329", "N 3.951 -1.115 -0.600", "O 4.787 1.038 1.019", "O 2.657 1.366 2.691", "O 3.432 2.306 -1.128", "H 1.943 2.189 -0.070", "H 1.413 -2.164 0.328", "H 0.392 -1.241 2.276", "H -1.418 -4.048 0.701", "H -1.157 -2.902 -2.744", "H -3.448 -3.340 -2.173", "H -3.311 -0.169 -3.836", "H -5.767 -0.329 -1.140", "H -4.929 1.910 -1.375", "H -4.779 1.033 2.129", "H -3.058 -1.982 3.155", "H -4.680 -2.591 1.489", "H -2.009 3.033 1.084", "H -1.293 1.539 2.786", "H -1.491 2.581 -2.177", "H -0.107 1.029 -3.355", "H 4.404 -0.440 0.055", "H 4.572 -1.294 -1.396", "H 3.762 -1.999 -0.117", "H 3.047 -0.681 -0.931", "H 5.638 1.212 1.448", "H 4.092 1.144 1.719", "H 2.022 1.595 1.969", "H 2.327 0.532 3.058", "H 4.039 1.950 -0.446", "H 2.948 1.515 -1.456"], "intermediate 1": ["O 0.779 -0.898 1.976", "Si 0.805 -0.218 0.413", "Si -0.887 1.322 -0.173", "Si -1.303 1.399 -2.487", "Si 0.717 1.430 -3.678", "Si 1.894 -0.571 -3.344", "Si 0.539 -2.392 -3.932", "Si -1.320 -2.384 -2.506", "Si -2.556 -0.485 -3.101", "Si -0.589 -2.180 -0.274", "Si 2.530 -0.787 -1.089", "F 1.830 1.161 1.049", "N -1.668 -0.622 3.282", "O 1.110 2.588 3.159", "O -1.563 2.154 3.622", "O 1.978 0.189 4.226", "H 1.322 -0.464 2.677", "H -2.168 0.910 0.478", "H -0.633 2.723 0.278", "H -2.071 2.641 -2.807", "H 1.548 2.585 -3.231", "H 0.447 1.621 -5.133", "H 3.119 -0.558 -4.200", "H 1.326 -3.650 -3.777", "H 0.130 -2.303 -5.363", "H -2.142 -3.608 -2.762", "H -3.863 -0.451 -2.383", "H -2.856 -0.465 -4.562", "H -1.853 -2.281 0.535", "H 0.102 -3.486 0.006", "H 3.791 -0.006 -0.908", "H 2.907 -2.221 -0.890", "H -1.731 -1.133 4.168", "H -0.762 -0.844 2.801", "H -2.452 -0.897 2.680", "H -1.701 0.413 3.462", "H 1.382 2.190 2.297", "H 1.498 3.476 3.184", "H -1.755 2.458 4.522", "H -0.611 2.377 3.472", "H 1.785 1.133 4.034", "H 2.945 0.135 4.277"], "held point 1": ["O -2.514 0.235 -1.299", "Si -1.225 1.273 -1.192", "Si -0.769 1.870 1.042", "Si 1.363 2.826 1.324", "Si 2.217 3.535 -0.742", "Si 2.575 1.679 -2.133", "Si 3.973 0.120 -1.074", "Si 2.976 -0.637 0.906", "Si 2.825 1.260 2.275", "Si 0.848 -1.519 0.382", "Si 0.488 0.777 -2.736", "F -1.869 2.674 -1.790", "N -2.510 -1.963 2.069", "O -2.984 -3.994 0.165", "O -4.075 0.110 0.976", "O -1.746 -2.315 -1.643", "H -2.324 -0.719 -1.503", "H -0.962 0.733 1.977", "H -1.785 2.906 1.404", "H 1.220 4.011 2.222", "H 3.500 4.262 -0.528", "H 1.270 4.484 -1.395", "H 3.222 2.153 -3.394", "H 5.303 0.764 -0.855", "H 4.201 -1.007 -2.028", "H 3.976 -1.539 1.571", "H 4.151 1.911 2.488", "H 2.304 0.899 3.627", "H 0.411 -1.831 1.812", "H 1.349 -2.918 0.034", "H 0.570 -0.671 -3.052", "H 0.075 1.467 -4.000", "H -3.106 -1.169 1.733", "H -2.740 -2.188 3.042", "H -2.681 -2.795 1.456", "H -1.515 -1.705 2.007", "H -2.544 -3.503 -0.568", "H -2.468 -4.807 0.270", "H -4.983 -0.165 0.779", "H -3.627 0.173 0.100", "H -1.496 -2.584 -2.541", "H -0.893 -2.092 -1.189"], "intermediate 2": ["O 2.365 -0.241 -1.021", "Si 0.968 -1.125 -1.296", "Si 0.540 -2.663 0.410", "Si -1.741 -3.167 0.687", "Si -2.860 -2.982 -1.364", "Si -2.857 -0.750 -2.080", "Si -3.825 0.597 -0.418", "Si -2.488 0.450 1.500", "Si -2.741 -1.748 2.265", "Si -0.284 0.657 0.687", "Si -0.660 -0.113 -2.635", "F 1.611 -2.208 -2.445", "N 3.439 0.020 1.529", "O 2.636 2.202 -2.074", "O 3.589 2.781 2.006", "O 1.817 3.694 0.096", "H 2.438 0.668 -1.425", "H 1.235 -3.966 0.148", "H 1.098 -2.171 1.704", "H -1.833 -4.586 1.152", "H -2.204 -3.849 -2.385", "H -4.264 -3.463 -1.214", "H -3.672 -0.659 -3.331", "H -5.235 0.160 -0.200", "H -3.885 2.002 -0.919", "H -3.022 1.390 2.538", "H -2.058 -1.946 3.578", "H -4.167 -2.143 2.461", "H -0.320 2.117 0.259", "H 0.532 0.786 1.957", "H -0.537 1.371 -2.576", "H -0.479 -0.471 -4.080", "H 4.368 -0.407 1.599", "H 3.500 1.044 1.753", "H 3.061 -0.104 0.557", "H 2.809 -0.439 2.196", "H 2.000 2.328 -2.795", "H 2.341 2.819 -1.363", "H 3.258 3.029 2.883", "H 2.948 3.176 1.369", "H 0.955 3.264 0.270", "H 1.622 4.641 0.017"], "saddle 2": ["O 1.327 0.054 -0.829", "Si 0.543 -0.822 -1.964", "Si -1.244 0.459 -2.795", "Si -3.028 0.333 -1.272", "Si -3.765 -1.891 -1.385", "Si -2.194 -3.250 -0.297", "Si -2.348 -2.682 1.973", "Si -1.499 -0.538 2.391", "Si -2.543 1.002 0.940", "Si 0.849 -0.581 2.120", "Si -0.046 -2.998 -1.226", "F 1.615 -1.074 -3.190", "N 1.066 2.821 -0.364", "O 4.732 2.111 1.148", "O 3.948 0.835 -1.137", "O 2.330 2.962 2.129", "H 1.244 -0.272 0.291", "H -1.714 -0.054 -4.112", "H -0.787 1.867 -2.978", "H -4.109 1.234 -1.774", "H -5.084 -2.050 -0.709", "H -3.937 -2.282 -2.812", "H -2.573 -4.684 -0.477", "H -1.607 -3.684 2.792", "H -3.789 -2.802 2.344", "H -2.003 -0.154 3.750", "H -3.865 1.396 1.513", "H -1.736 2.256 0.865", "H 1.214 -1.806 2.925", "H 1.251 0.514 3.089", "H -0.006 -3.856 -2.447", "H 0.991 -3.516 -0.290", "H 1.503 2.951 0.584", "H 1.569 3.379 -1.060", "H 1.121 1.808 -0.616", "H 0.085 3.117 -0.338", "H 5.306 2.843 0.875", "H 4.485 1.647 0.308", "H 4.480 0.050 -1.334", "H 3.023 0.503 -1.047", "H 3.229 2.673 1.828", "H 1.967 2.185 2.589"], "the products' complex": ["O -2.316 -0.947 -0.246", "Si -1.807 0.568 -0.255", "Si -0.956 1.226 1.866", "Si 0.693 2.905 1.850", "Si 0.604 4.152 -0.134", "Si 1.093 2.765 -1.960", "Si 3.220 1.809 -1.691", "Si 3.360 0.547 0.284", "Si 2.820 1.940 2.095", "Si 1.958 -1.332 0.201", "Si -0.512 1.057 -2.187", "F -3.096 1.595 -0.437", "N -1.706 -2.717 1.688", "O -0.269 -4.439 -0.050", "O -4.892 -1.684 -0.299", "O -1.405 -2.819 -1.919", "H 0.544 -0.906 0.083", "H -2.108 1.722 2.676", "H -0.410 0.036 2.581", "H 0.466 3.814 3.013", "H -0.753 4.745 -0.297", "H 1.584 5.273 -0.073", "H 1.109 3.582 -3.208", "H 4.251 2.885 -1.636", "H 3.526 0.948 -2.868", "H 4.762 0.060 0.448", "H 2.866 1.166 3.367", "H 3.847 3.016 2.183", "H 2.090 -2.142 1.440", "H 2.283 -2.183 -0.972", "H -1.456 1.454 -3.273", "H 0.184 -0.178 -2.652", "H -2.542 -3.127 2.114", "H -1.163 -3.456 1.189", "H -1.981 -1.973 0.973", "H -1.126 -2.300 2.423", "H -0.642 -3.918 -0.808", "H -0.618 -5.336 -0.161", "H -3.941 -1.389 -0.306", "H -5.078 -1.935 -1.215", "H -1.739 -2.079 -1.333", "H -0.744 -2.407 -2.494"]}, "run_times": ["search by a learned potential (OrbMol-v2) plus a model of solvation (42 atoms): 1,186 s on 32 vCPUs (AMD EPYC).", "convergence of saddles, with the descents to their ends, by B3LYP-D4 in C-PCM water, in PySCF, 4 runs (42 atoms): 2,202 to 4,921 s each on 32 vCPUs (AMD EPYC).", "relaxation of the lowest candidates by B3LYP-D4 in C-PCM water, in PySCF, 5 runs (42 atoms): 103 to 3,085 s each on 32 vCPUs (AMD EPYC, Intel Xeon).", "vibrations by B3LYP-D4 in C-PCM water, in PySCF, 23 runs (27 to 42 atoms): 783 to 2,045 s each on 32 vCPUs (AMD EPYC, Intel Xeon).", "def2-TZVPD single points in PySCF, in four functionals in SMD water, and in ωB97M-V also in C-PCM and a vacuum, 9 runs (42 atoms): 989 to 1,785 s each on 16 vCPUs (AMD EPYC, Intel Xeon).", "search by a learned potential (OrbMol-v2) plus a model of solvation, 3 runs (15 to 29 atoms): 60 to 397 s each on 16 vCPUs (AMD EPYC).", "relaxation of the lowest candidates by B3LYP-D4 in C-PCM water, in PySCF, 2 runs (27 to 29 atoms): 78 to 715 s each on 16 vCPUs (AMD EPYC).", "relaxation of the lowest candidates by B3LYP-D4 in C-PCM water, in PySCF, 2 runs (2 to 15 atoms): 12 to 152 s each on 4 vCPUs (AMD EPYC).", "vibrations by B3LYP-D4 in C-PCM water, in PySCF, 2 runs (2 to 15 atoms): 7 to 250 s each on 4 vCPUs (AMD EPYC).", "search by a learned potential (OrbMol-v2) plus a model of solvation (2 atoms): 11 s on 4 vCPUs (AMD EPYC).", "ωB97M-V/def2-QZVPPD single point in SMD water, in PySCF, 7 runs (42 atoms): 526 to 689 s each on 60 vCPUs (AMD EPYC, Intel Xeon).", "def2-TZVPD single points in PySCF, in four functionals in SMD water, and in ωB97M-V also in C-PCM and a vacuum, 2 runs (27 to 29 atoms): 598 to 718 s each on 8 vCPUs (AMD EPYC).", "ωB97M-V/def2-QZVPPD single point in SMD water, in PySCF (27 atoms): 413 s on 16 vCPUs (AMD EPYC).", "def2-TZVPD single points in PySCF, in four functionals in SMD water, and in ωB97M-V also in C-PCM and a vacuum, 2 runs (2 to 15 atoms): 11 to 102 s each on 4 vCPUs (AMD EPYC).", "ωB97M-V/def2-QZVPPD single point in SMD water, in PySCF (15 atoms): 106 s on 4 vCPUs (AMD EPYC)."]}